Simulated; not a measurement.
{"formula": "BaPdWO6", "space_group": "P312", "property": "elastic stiffness", "method": {"name": "r²SCAN, from the stresses under strains of about 1% with the atoms relaxed, at 0 K", "program": "dft", "known_error": "In our tests of r²SCAN on semiconductors and insulators without moments, the bulk modulus was typically 6% from the measured one (167 crystals), and the shear modulus 4%, mostly too high (57)."}, "notes": ["The constants are the independent ones, in Voigt's notation, with x along a and y in the plane of a and b.", "The first three moduli are a polycrystal's, as Hill's means of Reuss's and Voigt's bounds, and they give the sound speeds and the Debye temperature. The hydrostatic bulk modulus is a single crystal's, in the limit of zero pressure. The minimum conductivity is Cahill's estimate of what vibrations alone would carry in the same solid fully disordered, at high temperature, and isn't the crystal's.", "An elastically stable crystal can still have unstable vibrations.", "The values leave out spin–orbit coupling.", "The remaining notes are on the crystal's structure and ground state.", "In our tests on compounds of Rh, Ir, Pd, Pt or Au with oxygen or a halogen, the gap in r²SCAN was typically 30 to 50% narrower than HSE06's, which may itself be too wide."], "structure": {"cell": {"a": 5.256, "c": 5.719}, "sites": [["Ba", "1a", 0, 0, 0], ["Pd", "1d", "1/3", "2/3", 0.5], ["W", "1f", "2/3", "1/3", 0.5], ["O", "6l", 0.3895, 0.0112, 0.6897]], "relaxed_in": "r²SCAN", "starting_structure": "a calculated one from the Alexandria database"}, "values": {"bulk_modulus_GPa": 96.7, "shear_modulus_GPa": 36.5, "young_modulus_GPa": 97.3, "poisson_ratio": 0.33, "elastically_stable": true, "elastic_constants_GPa": {"C11": 186, "C12": 98.6, "C13": 61.8, "C33": 107, "C44": 33.6, "C15": -14.2}, "density_g_per_cm3": 6.35, "hydrostatic_bulk_modulus_GPa": 90.7, "bulk_modulus_bounds_GPa": [90.7, 103], "shear_modulus_bounds_GPa": [33.6, 39.4], "universal_anisotropy_index": 0.99, "bulk_over_shear_modulus": 2.65, "young_moduli_along_x_y_z_GPa": [112, 112, 80.1], "linear_compressibilities_along_x_y_z_per_TPa": [1.97, 1.97, 7.07], "longitudinal_sound_speed_km_per_s": 4.78, "transverse_sound_speed_km_per_s": 2.4, "mean_sound_speed_km_per_s": 2.69, "debye_temperature_K": 323, "minimum_lattice_thermal_conductivity_W_per_m_K": 0.87}, "ground_state": {"method": "r²SCAN", "program": "dft", "energy_above_hull_meV_per_atom": 79, "magnetic_order": "none"}, "run_times": {"this_property": ["r²SCAN relaxation in a fixed cell for the elastic constants, 4 runs (9 atoms, 150 k-points): from 7 s to 13 s (both of those: 6 steps) on 16 vCPUs (AMD EPYC), summing to 40 s.", "r²SCAN relaxation in a fixed cell for the elastic constants (9 atoms, 150 k-points, 2 steps): 9 s on 4 vCPUs (AMD EPYC).", "Together these used 11 vCPU-minutes."]}}